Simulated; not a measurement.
{"formula": "C13H15CuN3O6S", "space_group": "P-1", "property": "electric field gradients and quadrupole couplings", "method": {"name": "r²SCAN+rVV10", "program": "dft", "known_error": "In our tests on 74 crystals, none a known magnet or with a U, 83 quadrupole couplings lay typically 10% from the measured ones, but small ones can be far off, and in four salts with nearly degenerate d orbitals Fe's Mössbauer splittings were mostly 1.6 to 3 times too large."}, "notes": ["The gradients are for atoms at rest. Vzz is the tensor's principal value of largest size. A coupling is the size of eQVzz/h, for the isotope's tabulated quadrupole moment Q (Stone, IAEA, INDC(NDS)-0833, 2021). A site's number counts its element's sites in the structure's order.", "The gradients are those of the magnetic state, whose order, uneven filling of the orbitals or slight distortion can give a site a gradient or an asymmetry that the structure's symmetry forbids. Where it makes a site's atoms differ, the largest is given. An NQR line leaves out the hyperfine field of that order, which would split it.", "Our tests had no ²H, and no ¹⁴N in a molecule. Where water or a CH₃, NH₃ or NH₄ group turns, a measured coupling is an average, and can be far smaller.", "The remaining notes are on the crystal's structure and ground state.", "r²SCAN binds monovalent Cu in oxides too weakly against divalent Cu and the metal, by about 0.1 eV for each Cu atom in our test against measurement. So it makes Cu₂O unstable against CuO and Cu, though the real one is stable.", "Without a U, the gap in r²SCAN+rVV10 of a compound with moments on an open d shell can be several times too narrow.", "r²SCAN+rVV10 can choose the wrong magnetic order, or give one to a crystal that really has none."], "caution": "Some of these results are doubtful; see the notes after them.", "values": {"sites": {"N1": {"Vzz_1e21_V_per_m2": -5.69, "asymmetry": 0.57, "isotope": "14N", "quadrupole_coupling_size_MHz": 2.81, "highest_NQR_line_MHz": 2.51}, "N2": {"Vzz_1e21_V_per_m2": -5.75, "asymmetry": 0.03, "isotope": "14N", "quadrupole_coupling_size_MHz": 2.84, "highest_NQR_line_MHz": 2.15}, "N3": {"Vzz_1e21_V_per_m2": -6.04, "asymmetry": 0.08, "isotope": "14N", "quadrupole_coupling_size_MHz": 2.98, "highest_NQR_line_MHz": 2.3}, "H1": {"Vzz_1e21_V_per_m2": 3.16, "asymmetry": 0.12, "isotope": "2H", "quadrupole_coupling_size_MHz": 0.218, "highest_NQR_line_MHz": 0.17}, "H2": {"Vzz_1e21_V_per_m2": 2.66, "asymmetry": 0.05, "isotope": "2H", "quadrupole_coupling_size_MHz": 0.184, "highest_NQR_line_MHz": 0.14}, "H3": {"Vzz_1e21_V_per_m2": 2.94, "asymmetry": 0.03, "isotope": "2H", "quadrupole_coupling_size_MHz": 0.203, "highest_NQR_line_MHz": 0.154}, "H4": {"Vzz_1e21_V_per_m2": 2.8, "asymmetry": 0.07, "isotope": "2H", "quadrupole_coupling_size_MHz": 0.193, "highest_NQR_line_MHz": 0.149}, "H5": {"Vzz_1e21_V_per_m2": 2.81, "asymmetry": 0.02, "isotope": "2H", "quadrupole_coupling_size_MHz": 0.194, "highest_NQR_line_MHz": 0.146}, "H6": {"Vzz_1e21_V_per_m2": 3.2, "asymmetry": 0.13, "isotope": "2H", "quadrupole_coupling_size_MHz": 0.221, "highest_NQR_line_MHz": 0.173}, "H7": {"Vzz_1e21_V_per_m2": 2.76, "asymmetry": 0.06, "isotope": "2H", "quadrupole_coupling_size_MHz": 0.19, "highest_NQR_line_MHz": 0.146}, "H8": {"Vzz_1e21_V_per_m2": 2.76, "asymmetry": 0.04, "isotope": "2H", "quadrupole_coupling_size_MHz": 0.191, "highest_NQR_line_MHz": 0.145}, "H9": {"Vzz_1e21_V_per_m2": 2.72, "asymmetry": 0.07, "isotope": "2H", "quadrupole_coupling_size_MHz": 0.188, "highest_NQR_line_MHz": 0.144}, "H10": {"Vzz_1e21_V_per_m2": 2.77, "asymmetry": 0.06, "isotope": "2H", "quadrupole_coupling_size_MHz": 0.191, "highest_NQR_line_MHz": 0.146}, "H11": {"Vzz_1e21_V_per_m2": 3.31, "asymmetry": 0.11, "isotope": "2H", "quadrupole_coupling_size_MHz": 0.229, "highest_NQR_line_MHz": 0.178}, "H12": {"Vzz_1e21_V_per_m2": 2.82, "asymmetry": 0.04, "isotope": "2H", "quadrupole_coupling_size_MHz": 0.195, "highest_NQR_line_MHz": 0.148}, "H13": {"Vzz_1e21_V_per_m2": 2.75, "asymmetry": 0.03, "isotope": "2H", "quadrupole_coupling_size_MHz": 0.19, "highest_NQR_line_MHz": 0.144}, "H14": {"Vzz_1e21_V_per_m2": 3.73, "asymmetry": 0.09, "isotope": "2H", "quadrupole_coupling_size_MHz": 0.258, "highest_NQR_line_MHz": 0.199}, "H15": {"Vzz_1e21_V_per_m2": 2.64, "asymmetry": 0.03, "isotope": "2H", "quadrupole_coupling_size_MHz": 0.182, "highest_NQR_line_MHz": 0.138}, "Cu": {"Vzz_1e21_V_per_m2": -9.62, "asymmetry": 0.24, "Vzz_axis": "at 86° to its shortest bond (to O)", "isotope": "63Cu", "quadrupole_coupling_size_MHz": 51.2, "highest_NQR_line_MHz": 25.8}, "C1": {"Vzz_1e21_V_per_m2": 3.24, "asymmetry": 0.09}, "C2": {"Vzz_1e21_V_per_m2": 3.19, "asymmetry": 0.89}, "C3": {"Vzz_1e21_V_per_m2": 2.52, "asymmetry": 0.44}, "C4": {"Vzz_1e21_V_per_m2": 4.22, "asymmetry": 0.09}, "C5": {"Vzz_1e21_V_per_m2": 3.86, "asymmetry": 0.38}, "C6": {"Vzz_1e21_V_per_m2": 3.26, "asymmetry": 0.25}, "C7": {"Vzz_1e21_V_per_m2": -2.35, "asymmetry": 0.95}, "C8": {"Vzz_1e21_V_per_m2": -2.29, "asymmetry": 1.0}, "C9": {"Vzz_1e21_V_per_m2": 3.11, "asymmetry": 0.89}, "C10": {"Vzz_1e21_V_per_m2": 3.24, "asymmetry": 0.23}, "C11": {"Vzz_1e21_V_per_m2": 1.42, "asymmetry": 0.96}, "C12": {"Vzz_1e21_V_per_m2": 3.28, "asymmetry": 0.1}, "C13": {"Vzz_1e21_V_per_m2": 3.94, "asymmetry": 0.01}, "O1": {"Vzz_1e21_V_per_m2": 12.0, "asymmetry": 0.14, "isotope": "17O", "quadrupole_coupling_size_MHz": 7.43, "highest_NQR_line_MHz": 2.22}, "O2": {"Vzz_1e21_V_per_m2": 12.3, "asymmetry": 0.18, "isotope": "17O", "quadrupole_coupling_size_MHz": 7.61, "highest_NQR_line_MHz": 2.27}, "O3": {"Vzz_1e21_V_per_m2": -12.6, "asymmetry": 0.43, "isotope": "17O", "quadrupole_coupling_size_MHz": 7.79, "highest_NQR_line_MHz": 2.26}, "O4": {"Vzz_1e21_V_per_m2": 9.76, "asymmetry": 0.78, "isotope": "17O", "quadrupole_coupling_size_MHz": 6.04, "highest_NQR_line_MHz": 1.66}, "O5": {"Vzz_1e21_V_per_m2": 12.4, "asymmetry": 0.22, "isotope": "17O", "quadrupole_coupling_size_MHz": 7.68, "highest_NQR_line_MHz": 2.28}, "O6": {"Vzz_1e21_V_per_m2": -12.9, "asymmetry": 0.84, "isotope": "17O", "quadrupole_coupling_size_MHz": 7.99, "highest_NQR_line_MHz": 2.17}, "S": {"Vzz_1e21_V_per_m2": 1.22, "asymmetry": 0.78, "isotope": "33S", "quadrupole_coupling_size_MHz": 2.05, "highest_NQR_line_MHz": 1.13}}}, "structure": {"cell": {"a": 6.817, "b": 9.433, "c": 11.304, "alpha": 80.96, "beta": 80.84, "gamma": 86.3}, "sites": [["N", "2i", 0.1544, 0.2399, 0.4245], ["N", "2i", 0.1912, 0.3511, 0.1558], ["N", "2i", 0.2648, 0.6032, 0.1975], ["H", "2i", 0.0165, 0.2036, 0.4238], ["H", "2i", 0.0404, 0.2351, 0.6105], ["H", "2i", 0.0892, 0.074, 0.0278], ["H", "2i", 0.1057, 0.1445, 0.2264], ["H", "2i", 0.1694, 0.253, 0.8403], ["H", "2i", 0.253, 0.1596, 0.3997], ["H", "2i", 0.2629, 0.497, 0.8612], ["H", "2i", 0.2845, 0.7299, 0.3263], ["H", "2i", 0.333, 0.697, 0.8946], ["H", "2i", 0.3624, 0.9497, 0.1767], ["H", "2i", 0.3523, 0.5933, 0.6704], ["H", "2i", 0.3822, 0.9312, 0.9532], ["H", "2i", 0.3999, 0.2303, 0.6643], ["H", "2i", 0.4296, 0.7424, 0.6912], ["H", "2i", 0.4777, 0.1691, 0.5227], ["Cu", "2i", 0.2181, 0.4204, 0.3085], ["C", "2i", 0.1341, 0.1805, 0.0321], ["C", "2i", 0.1428, 0.2197, 0.1442], ["C", "2i", 0.1756, 0.2651, 0.5478], ["C", "2i", 0.1779, 0.2805, 0.9287], ["C", "2i", 0.1986, 0.4251, 0.5515], ["C", "2i", 0.2284, 0.417, 0.9404], ["C", "2i", 0.2333, 0.4494, 0.0557], ["C", "2i", 0.2769, 0.5916, 0.0794], ["C", "2i", 0.2955, 0.729, 0.2298], ["C", "2i", 0.3218, 0.7083, 0.9893], ["C", "2i", 0.352, 0.1787, 0.5946], ["C", "2i", 0.3387, 0.8504, 0.1452], ["C", "2i", 0.3519, 0.8392, 0.023], ["O", "2i", 0.1518, 0.0226, 0.7777], ["O", "2i", 0.2009, 0.9325, 0.5829], ["O", "2i", 0.1948, 0.4633, 0.652], ["O", "2i", 0.2204, 0.5098, 0.4511], ["O", "2i", 0.4793, 0.9299, 0.6943], ["O", "2i", 0.4469, 0.6384, 0.7087], ["S", "2i", 0.2886, 0.0019, 0.6681]], "relaxed_in": "r²SCAN+rVV10", "starting_structure": "a measured one from the Crystallography Open Database"}, "ground_state": {"method": "r²SCAN+rVV10", "program": "dft", "energy_above_hull_meV_per_atom": 196, "magnetic_order": "ferromagnetic", "kind_of_order_is_decided_in_this_method": false}, "notes_on_the_results": {"notes": ["By Löwdin's projections, Cu's d orbitals hold 9.31 electrons, and dxy + dx²−y² − (dxz + dyz)/2 − dz² is −0.56, with z along the axis of Vzz. These counts move charge from anions to cations, so they compare only between sites with like neighbours, and to about 0.03 electron. A positive imbalance makes Vzz more positive, but uneven p orbitals, which aren't counted, often outweigh it.", "Where the asymmetry is near 1, Vzz's sign and axis say little.", "The remaining notes are on the crystal's structure and ground state.", "Its volume ends 5% smaller than in the measured structure from which it began. The calculation leaves out thermal and zero-point expansion.", "The magnetic order is undecided, since the lowest states are too close to rank with confidence."]}, "run_times": {"this_property": ["r²SCAN+rVV10 single point with electric field gradients (78 atoms, 60 k-points, spin-polarised): 56 s on 16 vCPUs (AMD EPYC).", "r²SCAN+rVV10 single point (78 atoms, 60 k-points, spin-polarised): 83 s on 16 vCPUs (AMD EPYC).", "Together these used 37 vCPU-minutes."]}}